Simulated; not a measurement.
{"step": "SiF2* → SiF* + F*", "face": "CsCl-type RuSi(110)", "about": "Part of a network of reactions for the thermal atomic layer deposition of RuSi on itself. The slab was cut from the crystal at rev-vdW-DF2's lattice (a = 2.931 Å), and is 6.3 Å thick, with its lowest 50% of atoms held and Ru and Si outermost. In rev-vdW-DF2 it had the lowest surface energy of 8 endings of 5 low-index faces that aren't polar, each in its smallest cell, at chemical potentials midway between those of the film's equilibria with its two neighbouring solids. In rev-vdW-DF2's tests of this slab with Cl, CO and an adatom, a finer k-mesh than the energies' moved an energy of adsorption by up to 0.03 eV (1.5%), a wider cell (where the site was the same) by 0.02 eV (1.1%), and more held layers by 0.04 eV (2.2%), where the percentages are of those energies' mean size. The film is taken to be this form of the crystal, though it may grow in another, or be amorphous.", "method": "Plane-wave PAW DFT in our DFT code. rev-vdW-DF2 made the structures and vibrations, from starts that learned potentials proposed, and r²SCAN+rVV10, optB88-vdW and RPBE are single points on those structures. optB88-vdW is close kin to rev-vdW-DF2, so their agreement shows little, and RPBE has no dispersion, so it binds large fragments too weakly. A star marks what is adsorbed. Each fragment is alone in its cell on a clean face, where a film that grows is crowded and rough. Energies are electronic, with no zero-point energy unless they say so. The slab is Ru32Si32, with its lowest 32 atoms held, in a cell of 0.97 nm² by 22.5 Å, with a dipole correction. Its k-mesh is 2×2 shifted for structures and 3×3 for energies, which are extrapolated from a Gaussian smearing of 0.2 eV. Each energy had a search for lower electronic states. rev-vdW-DF2's also tested for a magnet, and the other methods have spin only where it found one. Wavenumbers are with the slab held still, so by the reduced mass the stretch of a bond to one of its atoms is too low, by up to about half where that atom is much the lighter. Reactants and products are each at their lowest found, and apart, from runs that aren't among those timed here. Free molecules and solids were relaxed in rev-vdW-DF2 too, in cells and meshes of their own, and each method has one cutoff for them and the slab. Atoms count as bonded within 1.22 times the sum of their covalent radii plus 0.1 Å, and hollows of different stacking aren't told apart.", "search": "The learned potential PET-MAD began 18 scans and 40 guesses with the bonds half made, and refined the lowest, which it also tried at 24 other places. Another learned potential climbed from 32 copies of the lowest tops. DFT tried 3 of the lowest paths, and a lower one may exist. Moves between sites and conformers are taken to be faster than the step. One calculator jumped between all these structures, which is the likely cause of any warning on its trajectory's energy.", "known_errors": ["Against 15 barriers of small molecules on Ru, Rh, Ir and NiAl, derived from measurements (three are those of functionals that match molecular beams, one of them RPBE), the mean absolute error was 0.41 eV (46% of the mean size) in rev-vdW-DF2, 0.50 (55%) in r²SCAN+rVV10, 0.35 (39%) in optB88-vdW and 0.16 (18%) in RPBE. On average rev-vdW-DF2 put the 7 from the gas 0.56 eV (77%) too low, the 5 splittings on the surface 0.29 eV (31%) too low and the 3 recombinations 0.28 eV (22%) too high. In rev-vdW-DF2, 29 differences between them of over 0.2 eV (0.87 on average) were 58% off, and 86% had the right sign. So rev-vdW-DF2 missed our pass mark (0.2 eV and 25%, with differences under 50% off and 85% right in sign). RPBE met it. Trends between faces are barely tested. No measured case had a halogen, a precursor or a large ligand, or was on Mo or a silicide.", "A random 162 steps were searched again on PET-MAD alone, about three times as hard and from another seed. In rev-vdW-DF2 its top was over 0.1 eV lower (about 14% of a typical barrier) in 24, and that much higher in 11. Only 10 of the lower ones were converged saddles that lead to the products, and those were at most 0.5 eV lower.", "As a test of the program alone, VASP made r²SCAN+rVV10 single points on the same structures for 1099 steps of smaller fragments without spin. Its barriers differed from our DFT code's by a mean 0.004 eV (0.6% of their mean size), and by at most 0.03."], "outcome": "On the lowest proposed path DFT found no saddle, and its products relaxed straight back to the reactants. The path may rise further, so the barrier is a lower bound for it. The top is no stationary point: DFT relaxed it with its reacting coordinates held where PET-MAD's path was highest, and with springs on any other bond within the adsorbate that was about to part.", "top_above_the_reactants_eV": {"rev-vdW-DF2": 0.85, "r²SCAN+rVV10": 0.95, "optB88-vdW": 0.79, "RPBE": 0.88, "range": "0.16 eV, 18% of their mean size (0.16 eV without RPBE)"}, "top_above_the_free_molecule_eV": {"rev-vdW-DF2": -1.48, "r²SCAN+rVV10": -1.79, "optB88-vdW": -1.47, "RPBE": -0.96, "range": "0.83 eV, 58% of their mean size (0.32 eV without RPBE)", "signs": "agree"}, "reaction_energy_eV": {"rev-vdW-DF2": 0.8, "r²SCAN+rVV10": 0.88, "optB88-vdW": 0.72, "RPBE": 0.76, "range": "0.16 eV, 20% of their mean size (0.16 eV without RPBE)", "signs": "agree"}, "rates": {"about": "By transition-state theory, at kT/h over the highest in free energy of the top and the two sides, with no tunnelling, diffusion or count of equivalent paths. Where two fragments meet, a constant is per site, and is to be multiplied by both coverages. The adsorbate's atoms vibrate harmonically on a rigid slab, with imaginary modes and those under 50 cm⁻¹ raised to that, which understates the entropy of what is loosely bound.", "°C": [200, 300, 400], "forward": {"rev-vdW-DF2_zero_point_change_to_the_top_eV": -0.02, "rev-vdW-DF2_prefactor_over_the_top_at_300_°C_per_s": "2.4e+12", "log10_rate_constant_per_s": {"rev-vdW-DF2": [3.5, 5.1, 6.2], "r²SCAN+rVV10": [2.5, 4.3, 5.5], "optB88-vdW": [4.1, 5.6, 6.6], "RPBE": [3.2, 4.8, 6.0], "range": [1.6, 1.3, 1.1], "range_without_RPBE": [1.6, 1.3, 1.1]}}, "backward": {"rev-vdW-DF2_zero_point_change_to_the_top_eV": -0.01, "rev-vdW-DF2_prefactor_over_the_top_at_300_°C_per_s": "1.5e+12", "log10_rate_constant_per_s": {"rev-vdW-DF2": [11.6, 11.7, 11.8], "r²SCAN+rVV10": [11.6, 11.7, 11.8], "optB88-vdW": [11.4, 11.6, 11.7], "RPBE": [10.9, 11.1, 11.3], "range": [0.7, 0.6, 0.5], "range_without_RPBE": [0.2, 0.1, 0.1]}}, "from_the_gas": {"about": "Of an ideal gas that is trapped at every collision, and then either leaves or takes this step, on 15 sites a nm².", "collisions_per_site_and_s_at_10_Pa": [9900.0, 9000.0, 8300.0], "log10_chance_per_collision": {"rev-vdW-DF2": [0.0, 0.0, 0.0], "r²SCAN+rVV10": [0.0, 0.0, 0.0], "optB88-vdW": [0.0, 0.0, 0.0], "RPBE": [0.0, 0.0, 0.0], "range": [0.0, 0.0, 0.0], "range_without_RPBE": [0.0, 0.0, 0.0]}}}, "in_rev-vdW-DF2": {"apart": {"SiF2*": "Si to 2 Ru and 2 Si", "F*": "F to 1 Si", "SiF*": "Si to 2 Ru and 2 Si"}, "along_the_path": {"before": {"eV_against_the_top_on_the_structures_mesh": -0.89, "parting_F1–Si2_Å": 1.61, "bonded": "Si to 2 Ru and 2 Si"}, "top": {"eV_against_the_top_on_the_structures_mesh": 0.0, "parting_F1–Si2_Å": 2.47, "bonded": "F to 1 Si; Si to 2 Ru and 2 Si"}}, "at_the_top": {"bonds_to_the_slab_Å": {"F1–Si(s)": [1.69], "Si2–Ru(s)": [2.31, 2.31], "Si2–Si(s)": [2.66, 2.73]}, "own_bonds_Å": {"Si2–F3": 1.59}, "bader_charge_e": -0.35, "bader_charges_e": {"F1": -0.87, "Si2": 1.37, "F3": -0.84}, "work_function_eV": {"clean": 5.14, "with_it": 5.48}, "d_band_centre_of_the_bonded_atoms_when_clean_eV": -1.33, "largest_move_of_a_slab_atom_Å": 0.57, "wavenumbers_cm-1": "68 93 105 139 195 264 276 528 893", "structure_Å": "F1 0.00 0.00 2.23; Si2 -1.97 1.39 1.72; F3 -2.17 1.54 3.29; Si(s) 0.04 -0.03 0.55; Si(s) -3.57 2.52 -0.09; Ru(s) -2.59 0.06 -0.06; Ru(s) -0.91 2.42 -0.06"}}, "notes": ["Another path has a saddle in rev-vdW-DF2, at +0.64 eV from this top.", "No barrier was sought between the gas and its adsorbed state."], "run_times": ["a search for a fragment's poses with the learned potential PET-MAD (67 atoms): 261 s on 16 vCPUs (Intel Xeon).", "a search for a step's saddles with the learned potential PET-MAD (67 atoms): 530 s on 16 vCPUs (AMD EPYC).", "rev-vdW-DF2 search for a saddle and its ends in our DFT code, with the learned potential PET-MAD choosing the steps, 2 runs (67 atoms): 267 to 1,819 s each on 16 vCPUs (AMD EPYC, Intel Xeon).", "rev-vdW-DF2 relaxation of a slab in our DFT code (64 atoms): 22 s on 16 vCPUs (AMD EPYC).", "rev-vdW-DF2 single point on a slab in our DFT code, with a search for lower electronic states, 3 runs (64 to 67 atoms): 13 to 402 s each on 16 vCPUs (AMD EPYC, Intel Xeon).", "r²SCAN+rVV10 single point on a slab in our DFT code, with a search for lower electronic states, 2 runs (64 to 67 atoms): 57 to 66 s each on 16 vCPUs (AMD EPYC).", "optB88-vdW single point on a slab in our DFT code, with a search for lower electronic states, 2 runs (64 to 67 atoms): 25 to 49 s each on 16 vCPUs (AMD EPYC, Intel Xeon).", "RPBE single point on a slab in our DFT code, with a search for lower electronic states, 2 runs (64 to 67 atoms): 15 to 24 s each on 16 vCPUs (AMD EPYC).", "searches for saddles and their ends with a learned potential, and not DFT (67 atoms): 27 s on one shared H100.", "rev-vdW-DF2 force constants of an adsorbate by finite differences in our DFT code (67 atoms): 121 s on 16 vCPUs (AMD EPYC)."]}